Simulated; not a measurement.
{"formula": "Sc5Al3C4", "space_group": "P4/mbm", "property": "optical response and colour of a metal", "method": {"name": "r²SCAN", "program": "dft", "known_error": "In our tests on 21 metals, its reflectance near 633 nm missed the measured one by 4 percentage points in the median, but by 19 to 28 in copper, TiN and AuAl₂, and in an earlier test by 38 in VN."}, "notes": ["The spectrum is that of independent particles, without local fields or spin–orbit coupling. The free electrons' damping isn't calculated, but taken as 0.1 eV. The transitions between bands are smeared by 0.1 eV, and their lifetimes, which would smooth peaks and dips, are left out.", "A reflectance is a flat surface's at normal incidence, and the colour is that of its mirror reflection in daylight. They and ε are means over polarisations. The film is free-standing and has that mean ε, and the sunlight is AM1.5G. The sphere is far smaller than the wavelength, and a value for a range is a mean over photon energy.", "The lowest plasmon is taken as the first energy at which ε₁ rises through zero with an ε₂ under 2, or under 5 if that zero is sharp. The strongest peak of energy loss can lie far higher. Over 8 eV ε₁ often grazes zero, so the plasmon can be many eV wide, and another zero could have counted. Its energy hasn't been tested against measurement."], "values": {"unscreened_plasma_energy_of_free_electrons_eV": 2.22, "least_unscreened_plasma_energy_over_polarisations_eV": 1.94, "polarisation_of_plasmon_and_onset": "along c", "lowest_plasmon_eV": 17.87, "interband_onset_eV": null, "reflectance_percent": {"450 nm": 43, "550 nm": 44, "633 nm": 43, "650 nm": 43}, "permittivity_at_633_nm": {"ε1": 9.6, "ε2": 14}, "interband_ε2": {"0.5 eV": 17, "0.75 eV": 13, "1 eV": 13, "1.25 eV": 11, "1.5 eV": 11, "2 eV": 14, "3 eV": 11, "5 eV": 8.0}, "colour_CIELAB": {"L*": 72, "a*": -2, "b*": 0, "C*": 2}, "sunlight_absorbed_by_an_opaque_piece_percent": 57, "daylight_through_a_10_nm_film_percent": 28, "width_of_hyperbolic_range_eV": 0.0, "absorption_of_a_small_sphere_in_water_um2_per_um3": {"400 to 700 nm": 14, "700 to 1350 nm": 4.8}, "mean_interband_ε2_from_800_to_2500_nm": 12}, "structure": {"cell": {"a": 10.289, "c": 3.305}, "sites": [["Sc", "2c", 0, 0.5, 0.5], ["Sc", "8i", 0.049, 0.2369, 0], ["Al", "2b", 0, 0, 0.5], ["Al", "4h", 0.2029, 0.7029, 0.5], ["C", "4g", 0.1244, 0.6244, 0], ["C", "4h", 0.3411, 0.8411, 0.5]], "relaxed_in": "r²SCAN", "starting_structure": "a guess, made by putting other elements into another crystal's structure, and relaxing or resizing it with learned potentials"}, "ground_state": {"method": "r²SCAN", "program": "dft", "energy_above_hull_meV_per_atom": 0, "magnetic_order": "none"}, "notes_on_the_results": {"notes": ["The free electrons' plasma energy is 2.22 eV (1.9 across c and 2.7 along c). The plasmon is given for light polarised along c, where the crystal conducts best. That polarisation's ε₁ first rises through zero at 0.79 eV, but with an ε₂ of 7.9 that is too damped to count as a plasmon. The lowest zero that is sharp, or has little loss, is the plasmon at 17.87 eV.", "Up to 8 eV, the mean ε₂ of the transitions between bands has a local peak of 16 at 2.3 eV. For light polarised along c, the ε₂ of the transitions between bands is already over 1 at 0.3 eV, the lowest energy that is looked at, so no onset is given. A clear window, in which it stays under 1 just above the plasmon, is looked for only where the plasmon lies under 5 eV.", "At 633 nm, depending on the polarisation, it reflects 40% across c and 47% along c, a contrast of 7 points.", "The absorption of a small sphere of it in water has no strong, clear peak between 0.5 and 5 eV, but rises to 51 μm² per μm³ by 5 eV. The sphere's plasmon needs ε₁ near −3.5 and a small ε₂.", "From 0.43 eV to 0.79 eV, ε₁ is negative for one polarisation and positive for another, and that is the widest of several such stretches. But to count as hyperbolic it has to be larger in size than ε₂ in both, and no such range is 0.05 eV wide. Within that stretch it comes nearest at 0.67 eV, where ε is 13 + 14i across c and −7.6 + 8.7i along c."]}, "run_times": {"this_property": ["r²SCAN single point with independent-particle optics (24 atoms, 162 k-points, 238 bands, k·p interpolation between the k-points): 3.1 min on 4 vCPUs (AMD EPYC)."]}}